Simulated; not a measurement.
{"formula": "Cd3(CO3)(SeO3)(OH)2", "space_group": "Pnma", "property": "Bader charges", "method": {"name": "r²SCAN+rVV10, with Bader's analysis of the density", "program": "our DFT code", "known_error": "In our tests on over 100 crystals, our DFT code's and VASP's mean charges of an element differed by 0.01 e in the median, and by about 0.3 e at most, in perchlorates, where our DFT code's match a calculation with all the electrons."}, "notes": ["Sites are numbered by element in the order of the structure's list, and are given only where an element's atoms differ by 0.05 e or more.", "A Bader charge is not an oxidation state: in a salt it's usually smaller, and in an alloy it also counts how the atoms share the space.", "Our own script averages the atoms' charges, and gives any maximum of the density on a bond between two like atoms of a non-metal or metalloid to those atoms.", "The remaining notes are on the crystal's structure and ground state.", "The gap in r²SCAN+rVV10 is typically 20 to 30% too narrow, by our tests."], "structure": {"cell": {"a": 6.519, "b": 10.455, "c": 10.305}, "sites": [["Cd", "4c", 0.2547, 0.25, 0.1237], ["Cd", "8d", 0.0288, 0.5456, 0.3323], ["H", "8d", 0.1391, 0.0087, 0.0927], ["C", "4c", 0.1253, 0.25, 0.8518], ["Se", "4c", 0.2498, 0.25, 0.4751], ["O", "4c", 0.0468, 0.25, 0.7367], ["O", "4c", 0.3828, 0.25, 0.3346], ["O", "8d", 0.0738, 0.1293, 0.4594], ["O", "8d", 0.1622, 0.1435, 0.9095], ["O", "8d", 0.2078, 0.0362, 0.1709]], "relaxed_in": "r²SCAN+rVV10", "starting_structure": "a measured one from the Crystallography Open Database"}, "values": {"mean_charges_e": {"Cd": 1.4, "H": 0.57, "C": 2.34, "Se": 2.05, "O": -1.21}, "charges_of_unlike_sites_e": {"O1": -1.27, "O2": -1.14, "O3": -1.16, "O4": -1.29, "O5": -1.2}, "mean_basin_volumes_Å3": {"Cd": 14.3, "H": 2.8, "C": 2.8, "Se": 14.4, "O": 13.7}}, "ground_state": {"method": "r²SCAN+rVV10", "program": "our DFT code", "energy_above_hull_meV_per_atom": 0, "magnetic_order": "none"}, "run_times": {"this_property": ["Our DFT code, r²SCAN+rVV10 single point with Bader charges (60 atoms, 54 k-points): 43 s on 16 vCPUs (AMD EPYC)."]}}